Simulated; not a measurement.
{"series": "Knocking atoms off bare Mo(110), then modified (added Cl: 1 in the cell, or 1.2 per nm²), along the normal", "what_changes": "the kicked atoms", "about": "These values are gathered from the members' own records, and the series may have further members that aren't given here. A pair of members is compared in the methods that have both. The methods disagree on it if two put it in opposite orders, each by more than any stated margin, and it's otherwise too close to tell if one is within that margin. Signs are counted likewise. A percentage is null where the mean size is within the margin. Agreement between methods doesn't show that they're right.", "quantities": [{"quantity": "the least kick that takes it off, in eV", "methods_and_checks": ["Molecular dynamics in r²SCAN in VASP, on few k-points, with each threshold found to within 3%. Where surfaces are compared, each has one site, chosen for its few bonds to the host, and beside a foreign atom if any is. It needn't be the easiest site. A group's atoms all get the same velocity, and the threshold for a recoil of just one of them could be quite different. A sample was searched again in other functionals. Three thresholds in r²SCAN were checked against electron-beam damage. A threshold's largest part is the energy to free an atom, which was checked by 24 elements' cohesive energies, without zero-point or spin–orbit terms. In r²SCAN those are a mean of 0.36 eV (6%) off, and the differences between elements 0.51 eV (25%), of which 94% have the right sign. The three thresholds meet the marks that were set beforehand, but those differences miss theirs, of 20%, so a comparison between elemental solids is rough."], "members": [{"member": "Cl from atom 60, with 3 bonds to Mo", "r²SCAN": 4.51}, {"member": "MoCl from atom 59, with 12 bonds to Mo", "r²SCAN": 8.85}]}, {"quantity": "the frozen removal energy, in eV", "methods_and_checks": ["In VASP, on few k-points. The energy to take the kicked atoms far away with every atom frozen, theirs and the slab's, as single points on the r²SCAN structure. The slab and the free atoms are each neutral, and each the lowest that a few starting spins led to. The other methods start from r²SCAN's electronic states, and only rVV10 has long-range dispersion. Nothing relaxes, so it's more than a desorption energy. It can't be measured."], "members": [{"member": "Cl from atom 60, with 3 bonds to Mo", "r²SCAN": 4.42, "r²SCAN+rVV10": 4.59, "PBEsol": 4.74, "RPBE": 3.91}, {"member": "MoCl from atom 59, with 12 bonds to Mo", "r²SCAN": 8.23, "r²SCAN+rVV10": 8.77, "PBEsol": 9.79, "RPBE": 7.45}], "agreement": {"margin": 0.1, "all methods": {"on_each_member's_sign": {"agree": 2, "disagree": 0}, "on_each_pair's_order": {"agree": 1, "disagree": 0}}, "r²SCAN+rVV10 against r²SCAN": {"on_each_member's_sign": {"agree": 2, "disagree": 0}, "on_each_pair's_order": {"agree": 1, "disagree": 0}, "mean_difference": 0.355, "mean_absolute_difference_as_percent_of_the_mean_size": 5.6, "mean_absolute_difference_in_changes_between_members_as_percent_of_their_mean_size": 9.7}, "PBEsol against r²SCAN": {"on_each_member's_sign": {"agree": 2, "disagree": 0}, "on_each_pair's_order": {"agree": 1, "disagree": 0}, "mean_difference": 0.94, "mean_absolute_difference_as_percent_of_the_mean_size": 14.9, "mean_absolute_difference_in_changes_between_members_as_percent_of_their_mean_size": 32.5}, "RPBE against r²SCAN": {"on_each_member's_sign": {"agree": 2, "disagree": 0}, "on_each_pair's_order": {"agree": 1, "disagree": 0}, "mean_difference": -0.645, "mean_absolute_difference_as_percent_of_the_mean_size": 10.2, "mean_absolute_difference_in_changes_between_members_as_percent_of_their_mean_size": 7.1}}}]}